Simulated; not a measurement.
{"formula": "LiCm(CN2)2", "space_group": "P2_1/m", "property": "electric field gradients and quadrupole couplings", "method": {"name": "r²SCAN", "program": "dft", "known_error": "In our tests on 74 crystals, none a known magnet or with a U, 83 quadrupole couplings lay typically 10% from the measured ones, but small ones can be far off, and in four salts with nearly degenerate d orbitals Fe's Mössbauer splittings were mostly 1.6 to 3 times too large."}, "notes": ["The gradients are for atoms at rest. Vzz is the tensor's principal value of largest size. A coupling is the size of eQVzz/h, for the isotope's tabulated quadrupole moment Q (Stone, IAEA, INDC(NDS)-0833, 2021). A site's number counts its element's sites in the structure's order.", "Spin–orbit coupling is left out, which can move the gradients at and beside Cm. In our tests it moved some heavy elements' by next to nothing, and Bi's in Bi₂Se₃ by over half.", "The gradients are those of the magnetic state, whose order, uneven filling of the orbitals or slight distortion can give a site a gradient or an asymmetry that the structure's symmetry forbids. Where it makes a site's atoms differ, the largest is given. An NQR line leaves out the hyperfine field of that order, which would split it.", "The remaining notes are on the crystal's structure and ground state.", "Nearly all the compounds of Cm from which the hull is built are copies of like elements' compounds, so a missing competing phase is likelier than usual.", "The gap in r²SCAN is typically 20 to 30% too narrow, by our tests.", "With spin–orbit coupling a gap in r²SCAN is usually too narrow, so it needn't be nearer the real one than the gap without.", "r²SCAN can choose the wrong magnetic order, or give one to a crystal that really has none."], "caution": "Some of these results are doubtful; see the notes after them.", "structure": {"cell": {"a": 5.404, "b": 3.622, "c": 9.991, "beta": 100.88}, "sites": [["Li", "2e", 0.0852, 0.25, 0.3525], ["Cm", "2e", 0.5272, 0.25, 0.8084], ["C", "2e", 0.7136, 0.25, 0.4708], ["C", "2e", 0.9212, 0.25, 0.1088], ["N", "2e", 0.1471, 0.25, 0.1561], ["N", "2e", 0.6926, 0.25, 0.0666], ["N", "2e", 0.6955, 0.25, 0.3451], ["N", "2e", 0.745, 0.25, 0.5945]], "relaxed_in": "r²SCAN", "starting_structure": "a guess, made by putting other elements into another crystal's structure, with its cell estimated from like compounds, by learned potentials and a fit to DFT's volumes"}, "values": {"sites": {"Li": {"Vzz_1e21_V_per_m2": 0.151, "asymmetry": 0.45, "isotope": "7Li", "quadrupole_coupling_size_MHz": 0.146, "highest_NQR_line_MHz": 0.075}, "Cm": {"Vzz_1e21_V_per_m2": null}, "C1": {"Vzz_1e21_V_per_m2": -4.18, "asymmetry": 0.07}, "C2": {"Vzz_1e21_V_per_m2": -4.08, "asymmetry": 0.07}, "N1": {"Vzz_1e21_V_per_m2": 1.6, "asymmetry": 0.06, "Vzz_axis": "towards a neighbouring C", "isotope": "14N", "quadrupole_coupling_size_MHz": 0.792, "highest_NQR_line_MHz": 0.607}, "N2": {"Vzz_1e21_V_per_m2": -1.53, "asymmetry": 0.97, "Vzz_axis": "along c", "isotope": "14N", "quadrupole_coupling_size_MHz": 0.755, "highest_NQR_line_MHz": 0.748}, "N3": {"Vzz_1e21_V_per_m2": 2.17, "asymmetry": 0.11, "Vzz_axis": "towards a neighbouring C", "isotope": "14N", "quadrupole_coupling_size_MHz": 1.07, "highest_NQR_line_MHz": 0.834}, "N4": {"Vzz_1e21_V_per_m2": 0.74, "asymmetry": 0.08, "Vzz_axis": "at 13° to its shortest bond (to C)", "isotope": "14N", "quadrupole_coupling_size_MHz": 0.366, "highest_NQR_line_MHz": 0.282}}}, "ground_state": {"method": "r²SCAN", "program": "dft", "energy_above_hull_meV_per_atom": 6, "magnetic_order": "antiferromagnetic"}, "notes_on_the_results": {"notes": ["In 10²¹ V/m², Vzz comes out as +28.7 (asymmetry 0.36) at Cm. That isn't given as a value, since the f shell may be partly filled, and this calculation can't be relied on for which of its orbitals are filled.", "By Löwdin's projections, N1's p orbital along the axis of Vzz holds 1.32 electrons, and the two across it 1.41 each on average; N2's p orbital along the axis of Vzz holds 1.40 electrons, and the two across it 1.34 each on average; N3's p orbital along the axis of Vzz holds 1.31 electrons, and the two across it 1.44 each on average. These counts move charge from anions to cations, so they compare only between sites with like neighbours, and to about 0.03 electron. In our tests an imbalance of under 0.2 electron followed the gradient poorly.", "Where the asymmetry is near 1, Vzz's sign and axis say little."]}, "run_times": {"this_property": ["r²SCAN single point with electric field gradients (32 atoms, 96 k-points, spin-polarised): 38 s on 16 vCPUs (Intel Xeon).", "r²SCAN single point (32 atoms, 96 k-points, spin-polarised): 59 s on 16 vCPUs (Intel Xeon).", "Together these used 26 vCPU-minutes."]}}